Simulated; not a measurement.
{"formula": "C6H8N2OS", "space_group": "P2_1/c", "property": "band gap", "method": {"name": "HSE06, without phonons or spin–orbit coupling, but for the values that name the coupling", "program": "dft", "known_error": "In our tests on crystals of molecules or rare-gas atoms, HSE06's gap was 2 to 4.6 eV narrower than our G₀W₀'s and 3.8 narrower than one measured band gap, though 0.3 above one edge of absorption."}, "notes": ["Coordinates of k are in the reciprocal axes of the conventional cell."], "values": {"band_gap_eV": 4.41, "gap_type": "direct", "valence_top_at": "zone-boundary point k = (0.5, 0, 0)", "conduction_bottom_at": "zone-boundary point k = (0.5, 0, 0)", "least_direct_gap_eV": 4.41, "band_gap_with_spin_orbit_eV": 4.41}, "structure": {"cell": {"a": 9.217, "b": 6.3, "c": 13.041, "beta": 109.26}, "sites": [["C", "4e", 0.0704, 0.0186, 0.1906], ["C", "4e", 0.1849, 0.1565, 0.225], ["C", "4e", 0.2048, 0.0234, 0.4776], ["C", "4e", 0.2282, 0.6752, 0.0455], ["C", "4e", 0.3044, 0.1604, 0.335], ["C", "4e", 0.3627, 0.699, 0.9243], ["H", "4e", -0.0111, 0.027, 0.109], ["H", "4e", 0.0534, 0.6094, 0.7412], ["H", "4e", 0.118, 0.7502, 0.0368], ["H", "4e", 0.1974, 0.2807, 0.1708], ["H", "4e", 0.2849, 0.6385, 0.1317], ["H", "4e", 0.3006, 0.1877, 0.8747], ["H", "4e", 0.3782, 0.5611, 0.5361], ["H", "4e", 0.4189, 0.1456, 0.3278], ["O", "4e", 0.1297, 0.1795, 0.4807], ["N", "4e", 0.2886, 0.5045, 0.9079], ["N", "4e", 0.325, 0.6986, 0.5016], ["S", "4e", 0.4788, 0.7166, 0.3579]], "relaxed_in": "r²SCAN+rVV10", "starting_structure": "a measured one from the Crystallography Open Database"}, "ground_state": {"method": "r²SCAN+rVV10", "program": "dft", "energy_above_hull_meV_per_atom": 204, "band_gap_eV": 3.51, "magnetic_order": "none"}, "notes_on_the_results": {"notes": ["The conduction bands are as low at Γ, to within 0.01 eV.", "Spin–orbit coupling doesn't change the gap in r²SCAN on this structure, and so is taken not to change HSE06's."]}, "run_times": {"this_property": ["HSE06 single point with band energies (72 atoms, 9 k-points, bands at 7 k-points): 52 s on 16 vCPUs (Intel Xeon).", "r²SCAN single point, 2 runs (72 atoms): 5 s (12 k-points) and 27 s (60 k-points) on 16 vCPUs.", "r²SCAN single point with band energies, 2 runs (72 atoms, 12 k-points): 15 s (bands at 23 k-points) and 24 s (bands at 44 k-points) on 16 vCPUs (Intel Xeon).", "r²SCAN+SOC single point with band energies (72 atoms, 12 k-points, with a search for the band edges over many further k-points): 42 s on 16 vCPUs (Intel Xeon).", "Together these used 44 vCPU-minutes.", "Of these, the runs added for a study of the band edges with spin–orbit coupling (methods run: r²SCAN, r²SCAN+SOC) used 30 vCPU-minutes.", "A calculation may also rest on runs that weren't added for it."]}}